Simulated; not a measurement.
{"formula": "CdTiTeO6", "space_group": "P-31c", "property": "orbital make-up of the electronic states", "method": {"name": "r²SCAN, with Löwdin's projections of the states", "program": "our DFT code", "known_error": "In our tests on 61 crystals, our DFT code and VASP agreed within 0.05 eV on a centre and 1 point on a share nine times in ten, but another choice of orbitals often changes a share by 10 to 60% of itself, and typically moves a centre by 0.1 eV, or by 0.3 for an early metal's d and 0.7 for a metal's p."}, "notes": ["Our DFT code projects the states on free atoms' orbitals, made orthogonal by Löwdin's method, and our own script averages over energy, so counts and shares are approximate.", "A shell's centre is the mean energy of the middle 80% of its filled states, over all its element's atoms, and its marks are the means around their 10% and 90% points. Its count includes its share of the bonds, so a formally empty shell has one too.", "What a shell has below the lowest energy that is counted, as in the 2s bands of N, O and F, is left out, so its count can be short.", "In our tests against measurement (in arXiv:1505.05245 and arXiv:2007.11150), r²SCAN put the d states of Zn and Cd 1.6 to 3.2 eV too high.", "Energies are from the valence-band top, and states are counted down to −12 eV, or −17 for Cd 4d and Te 5s. A shell may have gaps between its marks, so its centre is a mean and needn't be a level. Weight in a distant band can pull a mark far out, and the centre too.", "The shares of the highest filled and the lowest empty state are means over any states that are degenerate with them. Those within 0.3 eV can differ, since a flatter band nearby can outweigh that state.", "The rest of the states lies in shells that aren't named, such as most elements' outer s, or in no orbital, as between the atoms. Most metals' empty p shells aren't projected on, so their neighbours' counts and shares take in part of that weight.", "These states are calculated without spin–orbit coupling, which would split Te 5p.", "The remaining notes are on the crystal's structure and ground state.", "The gap in r²SCAN is typically 20 to 30% too narrow, by our tests."], "structure": {"cell": {"a": 5.162, "c": 9.61}, "sites": [["Cd", "2b", 0, 0, 0], ["Ti", "2c", "1/3", "2/3", 0.25], ["Te", "2d", "2/3", "1/3", 0.25], ["O", "12i", 0.0059, 0.3727, 0.6401]], "relaxed_in": "r²SCAN", "starting_structure": "a calculated one from the Alexandria database"}, "values": {"filled_shells": {"Cd 4d": {"electrons_per_atom": 9.9, "centre_eV": -5.78, "lower_mark_eV": -6.4, "upper_mark_eV": -4.0}, "Ti 3d": {"electrons_per_atom": 1.9, "centre_eV": -2.9, "lower_mark_eV": -5.4, "upper_mark_eV": -1.1}, "Te 5s": {"electrons_per_atom": 0.7, "centre_eV": -9.1, "lower_mark_eV": -9.2, "upper_mark_eV": -7.4}, "Te 5p": {"electrons_per_atom": 1.2, "centre_eV": -5.09, "lower_mark_eV": -6.3, "upper_mark_eV": -3.5}, "O 2p": {"electrons_per_atom": 5.0, "centre_eV": -2.25, "lower_mark_eV": -5.4, "upper_mark_eV": -0.5}}, "shares_within_0.3_eV_of_the_valence_band_top_percent": {"O 2p": 95, "Cd 4d": 3, "Ti 3d": 1, "the rest": 2}, "shares_within_0.3_eV_of_the_conduction_band_bottom_percent": {"Ti 3d": 56, "O 2p": 17, "Te 5s": 15, "the rest": 11}, "shares_of_the_highest_filled_state_percent": {"O 2p": 93, "Cd 4d": 6, "the rest": 1}, "shares_of_the_lowest_empty_state_percent": {"Ti 3d": 39, "O 2p": 17, "Te 5s": 17, "the rest": 27}}, "ground_state": {"method": "r²SCAN", "program": "our DFT code", "energy_above_hull_meV_per_atom": 0, "magnetic_order": "none"}, "run_times": {"this_property": ["Our DFT code, r²SCAN single point with density of states (18 atoms, 108 k-points, 1,014-point k-mesh for the density of states): 24 s on 16 vCPUs (Intel Xeon)."]}}